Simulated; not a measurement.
{"formula": "Nb3Co2Si", "space_group": "Fd-3m", "property": "magnetic ground state among collinear orders", "method": {"name": "r²SCAN", "program": "dft", "known_error": "On metals of V to Ni other than oxides and halides in our tests, it told rightly whether a magnet has a net moment or is an antiferromagnet in 82 of 96, made strong magnets' net moments 14% too large on average, and gave moments to 13 of 22 that have no magnetic order. Its competing phases and elements may have used one too. Put on one zero, their energies agreed within 0.13 meV per atom in nine of ten, but about one magnetic run in fifty ended in another state."}, "notes": ["The moments are spins alone, and a site's is that within a sphere whose radius is about 0.4 of its atom's shortest bond.", "The polarisation is averaged over about 0.1 eV.", "Moments that are too large can reverse the polarisation's sign, as they do in iron.", "r²SCAN puts the magnetic metals Cr, Fe and Co too low in energy beside many of their compounds, so one that has been made can seem unstable, most of all where that element is among its competing phases.", "In our tests r²SCAN made most magnetic metals' net moments too large, a few by over half. A weak moment can be several times too large, and even a large one may not be real."], "caution": "Some of these results are doubtful; see the notes after them.", "structure": {"origin_choice": 2, "cell": {"a": 11.143}, "sites": [["Nb", "48f", 0.4234, 0.125, 0.125], ["Co", "32e", 0.2057, 0.2057, 0.2057], ["Si", "16c", 0, 0, 0]], "relaxed_in": "r²SCAN", "starting_structure": "a calculated one from the Materials Project"}, "values": {"magnetic_order": "ferromagnetic", "kind_of_order_is_decided_in_this_method": true, "net_moment_μB_per_formula_unit": 2.39, "magnetisation_T": 0.32, "site_moments_μB": {"Nb": 0.05, "Co": 1.22}, "spin_polarisation_at_fermi_level_percent": 22, "list_of_orders": [{"order": "parallel spins", "energy_meV_per_magnetic_atom": 0}, {"order": "spins opposed in 1/4 of the Co–Co pairs at 4.06 Å and 3/4 at 6.70 Å", "energy_meV_per_magnetic_atom": 12.7}, {"order": "spins opposed in 1/4 of the Co–Co pairs at 4.06 Å and 7/12 at 6.70 Å", "energy_meV_per_magnetic_atom": 13.5}, {"order": "spins opposed in half of the Co–Co pairs at 4.06 Å and half at 6.70 Å", "energy_meV_per_magnetic_atom": 28}]}, "ground_state": {"method": "r²SCAN", "program": "dft", "energy_above_hull_meV_per_atom": 64}, "notes_on_the_results": {"notes": ["By their coarse meshes of k-points, the list's energies can be several meV off.", "This is the lowest state found from 12 collinear starts. The list's distances and energies, per Co, are from rougher runs with fewer k-points, on the structure relaxed from parallel spins. With the two compared states relaxed and with the full k-points, the best other state lies 10.3 meV per Co higher. The list leaves out further states, from +47 up."]}}